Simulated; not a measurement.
{"formula": "InGa2Sb3", "space_group": "Cc", "property": "lattice thermal conductivity", "of": {"temperature_K": 300}, "method": {"name": "the phonons' Boltzmann equation with three-phonon, four-phonon and isotope scattering, and wave-like tunnelling between branches, on forces from r²SCAN+rVV10", "program": "The DFT code, phono3py 4.13 and FourPhonon 1.3, with our own scripts for the force constants", "known_error": "In our test of r²SCAN near 300 K on 44 crystals that are bonded in three dimensions, it lay typically 13% above single crystals' measured values and 50% above polycrystals', and one in ten was off by a factor of 2."}, "notes": ["In and Ga are ordered here on sites with like surroundings, over which a real sample may mix them at random. The conductivity is the ordered model's. Scattering by disorder is left out, so the disordered alloy's may be several times lower, above all where it mixes unlike masses.", "The conductivity is a mean over directions, for the perfect lattice as it is at 0 K, whether or not that survives to this temperature.", "The force constants were fitted to the forces in 142 randomly displaced supercells, with Born charges found by perturbation theory with r²SCAN.", "The strongest bonds set the cubic forces' share, which says little of a loosely held atom.", "The carriers' medians are weighted by the heat that each mode carries, and that of the free path needn't be the product of the other two. These medians follow whichever modes still carry the heat, so more scattering can raise them.", "Branches are counted from the lowest at each wavevector.", "The phonons' mesh has 810 wavevectors, and a listed mode's share of the heat is that of all its equivalent wavevectors together. The modes nearest Γ also stand for the longer waves that the mesh misses, so their shares, and those of the lowest frequencies, depend on the mesh.", "Tunnelling between branches is in the conductivity, and is left out of the shares of the heat and of the medians.", "The grains' walls are taken to scatter every phonon. The values by axis within one grain include tunnelling.", "An element's sites are numbered in the order in which the structure lists them.", "Wavevectors q are in the reciprocal axes of the conventional cell.", "The values leave out spin–orbit coupling.", "The remaining notes are on the crystal's structure and ground state.", "The ground state's two gaps alone don't show whether spin–orbit coupling has inverted the bands.", "With spin–orbit coupling a gap in r²SCAN+rVV10 is usually too narrow, unless the bands are inverted, so it needn't be nearer the real one than the gap without."], "caution": "The crystal's structure or ground state is in some doubt; see the notes after the results.", "values": {"conductivity_W_per_m_K": 13, "conductivity_by_axis_W_per_m_K": {"a": 14, "b": 12, "c": 13}, "isotopically_pure_conductivity_W_per_m_K": 13, "conductivity_in_100_nm_grains_W_per_m_K": 4.8, "conductivity_by_axis_within_one_100_nm_grain_W_per_m_K": {"a": 5.0, "b": 4.3, "c": 4.8}, "frequency_below_which_heat_is_carried_in_100_nm_grains_cm-1": {"50%": 53, "90%": 111}, "percent_of_heat_by_the_lowest_three_branches_in_100_nm_grains": 40, "lattice_thermal_diffusivity_mm2_per_s": 10, "isochoric_heat_capacity_MJ_per_m3_K": 1.31, "heat_carriers": {"median_free_path_nm": 340, "median_speed_km_per_s": 2.1, "median_lifetime_ps": 150, "percent_of_heat_capacity_that_carries_half_the_heat": 0.67}, "frequency_below_which_heat_is_carried_cm-1": {"50%": 29, "90%": 79}, "percent_of_heat_by_frequency_cm-1": {"0 to 20": 18, "20 to 40": 49, "40 to 60": 16, "60 to 80": 8, "80 to 100": 4, "100 to 120": 3, "over 120": 3}, "percent_of_heat_by_branch": {"1": 26, "2": 24, "3": 23, "4": 3, "5": 2, "6": 2, "7 to 36": 21}, "modes_that_carry_the_most_heat": [{"branch": 3, "at": "q = (0, 1/5, 0)", "equivalent_wavevectors": 2, "frequency_cm-1": 21, "speed_km_per_s": 4.0, "lifetime_ps": 570, "percent_of_heat": 3.6}, {"branch": 3, "at": "q = (0, 0, 1/9)", "equivalent_wavevectors": 2, "frequency_cm-1": 22, "speed_km_per_s": 4.2, "lifetime_ps": 410, "percent_of_heat": 2.8}, {"branch": 3, "at": "q = (1/9, 0, 0)", "equivalent_wavevectors": 2, "frequency_cm-1": 22, "speed_km_per_s": 4.2, "lifetime_ps": 380, "percent_of_heat": 2.6}, {"branch": 3, "at": "q = (1/9, 0, −1/9)", "equivalent_wavevectors": 2, "frequency_cm-1": 22, "speed_km_per_s": 3.7, "lifetime_ps": 460, "percent_of_heat": 2.5}, {"branch": 3, "at": "q = (1/9, 1/5, 0)", "equivalent_wavevectors": 4, "frequency_cm-1": 28, "speed_km_per_s": 3.9, "lifetime_ps": 230, "percent_of_heat": 2.3}, {"branch": 3, "at": "q = (0, 1/5, 1/9)", "equivalent_wavevectors": 4, "frequency_cm-1": 29, "speed_km_per_s": 3.9, "lifetime_ps": 220, "percent_of_heat": 2.2}, {"branch": 2, "at": "q = (1/9, 1/5, 0)", "equivalent_wavevectors": 4, "frequency_cm-1": 18, "speed_km_per_s": 2.4, "lifetime_ps": 400, "percent_of_heat": 1.5}, {"branch": 3, "at": "q = (1/9, 1/5, −1/9)", "equivalent_wavevectors": 4, "frequency_cm-1": 33, "speed_km_per_s": 4.1, "lifetime_ps": 130, "percent_of_heat": 1.5}], "heat_capacity_weighted_anharmonic_linewidth_percent_of_frequency": 0.65, "cubic_forces_at_classical_thermal_displacements_percent_of_harmonic": 18, "four_phonon_percent_of_heat_carrying_phonons_scattering": 14, "tunnelling_percent_of_conductivity": 1}, "structure": {"cell": {"a": 7.64, "b": 13.249, "c": 7.629, "beta": 109.3}, "sites": [["In", "4a", 0, 0.0855, 0], ["Ga", "4a", 0.0002, 0.4168, -0.0002], ["Ga", "4a", 0.4995, 0.246, 0.9993], ["Sb", "4a", 0.3652, 0.4079, 0.1119], ["Sb", "4a", 0.3684, 0.2412, 0.6294], ["Sb", "4a", 0.3898, 0.0817, 0.1312]], "relaxed_in": "r²SCAN+rVV10", "starting_structure": "a calculated one from the Alexandria database"}, "ground_state": {"method": "r²SCAN+rVV10", "program": "dft", "energy_above_hull_meV_per_atom": 7, "magnetic_order": "none"}, "notes_on_the_results": {"notes": ["The conductivity would be 18% higher without four-phonon scattering, and unchanged in the relaxation-time approximation.", "Our own correction for the longest sound waves, which phono3py's mesh samples poorly, gives 14% of the conductivity.", "By the fitted force constants, the lowest optical mode at Γ is 39 cm⁻¹, moving the atoms mostly along b, with 55% of its kinetic energy on Sb (22% on Sb1 and 18% on Sb2), 26% on In and 19% on Ga; and the lowest mode of the waves that double the cell, at q = (0, 0, 1/2), is 34 cm⁻¹, moving the atoms mostly along a, with 56% of its kinetic energy on Sb (21% on Sb1 and 19% on Sb3), 23% on In and 21% on Ga (10% on Ga1 and 10% on Ga2). Under 40 cm⁻¹ the fit can be off by tens of cm⁻¹, and can hide a weak instability. A mode can be low because its atoms are heavy, so these shares needn't show which atom is held most loosely.", "A separate calculation of its harmonic spectrum, by frozen waves, found no imaginary mode at its own wavevectors.", "The remaining notes are on the crystal's structure and ground state.", "In r²SCAN+rVV10, a gap as narrow as this crystal's is often half the real one, or less."]}, "run_times": {"this_property": ["Drawing of randomly displaced supercells: 1 s on 4 vCPUs (AMD EPYC).", "r²SCAN+rVV10 single point, 146 runs: from 16 s (36 atoms, 32 k-points) to 98 s (60 atoms, 36 k-points) on 16 vCPUs, summing to 87 min.", "r²SCAN DFPT permittivity and Born charges with their ground state (12 atoms, 5×5×5 k-mesh, further k-points of its own for the field's response): 4.3 min on 16 vCPUs (AMD EPYC).", "phono3py and FourPhonon, phonon Boltzmann transport with three-phonon scattering and randomly sampled four-phonon processes, after a fit of force constants to given forces (12 atoms, 810 three-phonon q-points): 10 min on 16 vCPUs (AMD EPYC).", "Together these used 27 vCPU-hours."]}}